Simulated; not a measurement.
{"formula": "CrReO4", "space_group": "C2/m", "property": "a calculation that gave no result", "of": {"calculation": "a calculation of field gradients", "settings": {"element": "Re", "spin_orbit": false}}, "method": {"name": "a calculation of field gradients, for the crystal as relaxed in r²SCAN+U (U = 1 eV on Cr)", "program": "dft"}, "notes": ["The remaining notes are on the crystal's structure and ground state.", "A non-collinear magnetic order, of which none was calculated, may be lower.", "The magnetic orders were compared without spin–orbit coupling, which is strong on Re, and can change which is lowest.", "r²SCAN+U can choose the wrong magnetic order, or give one to a crystal that really has none."], "caution": "The crystal's structure or ground state is in some doubt; see the notes after the results.", "structure": {"cell": {"a": 9.274, "b": 5.685, "c": 4.685, "beta": 92.22}, "sites": [["Cr", "4i", 0.2378, 0, 0.5077], ["Re", "4g", 0, 0.2772, 0], ["O", "4i", 0.094, 0, 0.8123], ["O", "4i", 0.3828, 0, 0.2138], ["O", "8j", 0.145, 0.2609, 0.2987]], "relaxed_in": "r²SCAN+U (U = 1 eV on Cr)", "starting_structure": "a measured one from the Crystallography Open Database"}, "ground_state": {"method": "r²SCAN+U", "program": "dft", "energy_above_hull_meV_per_atom": 0, "magnetic_order": "antiferromagnetic"}, "notes_on_the_results": {"notes": ["It was stopped before it finished.", "The remaining notes are on the crystal's structure and ground state.", "An atom of Cr has a shortest bond of 1.94 Å, against 1.78 in the starting structure. So it may have ended in a higher spin state than the real crystal's, and then the structure, moments and gap aren't the real one's.", "In its magnetic order, a distortion strains the crystal by up to 0.3% and shifts atoms by up to 0.01 Å, which is averaged out in the structure that is given.", "The crystal comes out as a metal with its U, which suits insulators: a U favours moments, and an order of charges or orbitals that would open a gap can be missed."]}, "run_times": {"this_calculation": ["r²SCAN+U single point with electric field gradients, with its SCF unconverged, 4 runs (24 atoms, spin-polarised, 800 eV cutoff): from 12 min (405 k-points) to 2.1 h (924 k-points) on 32 vCPUs, summing to 4.0 h.", "r²SCAN+U single point with electric field gradients, out of memory (24 atoms, 924 k-points, spin-polarised, 800 eV cutoff): 19 s on 32 vCPUs (Intel Xeon).", "r²SCAN+U single point with electric field gradients (24 atoms, 405 k-points, spin-polarised, 800 eV cutoff): 26 min on 32 vCPUs (Intel Xeon).", "Together these used 142 vCPU-hours."]}}